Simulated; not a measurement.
{"formula": "Sc8Ni2In", "space_group": "C2/m", "property": "electric field gradients and quadrupole couplings", "method": {"name": "r²SCAN", "program": "our DFT code", "known_error": "In our tests on 74 crystals, none a known magnet or with a U, 83 quadrupole couplings lay typically 10% from the measured ones, but small ones can be far off, and in four salts with nearly degenerate d orbitals Fe's Mössbauer splittings were mostly 1.6 to 3 times too large."}, "notes": ["The gradients are for atoms at rest. Vzz is the tensor's principal value of largest size. A coupling is the size of eQVzz/h, for the isotope's tabulated quadrupole moment Q (Stone, IAEA, INDC(NDS)-0833, 2021). A site's number counts its element's sites in the structure's order.", "Spin–orbit coupling is left out, which can move the gradients at and beside In. In our tests it moved some heavy elements' by next to nothing, and Bi's in Bi₂Se₃ by over half.", "The gradient at Ni is less sure than the known error says. In our repeats of gradients over 0.3 × 10²¹ V/m² that passed our other checks, our DFT code's and VASP's sizes differed by over a quarter at 17 of 48 sites of Ni and 12 of 44 of Ir, against 4% of all others.", "The gradients are those of the magnetic state, whose order, uneven filling of the orbitals or slight distortion can give a site a gradient or an asymmetry that the structure's symmetry forbids. Where it makes a site's atoms differ, the largest is given. An NQR line leaves out the hyperfine field of that order, which would split it.", "The remaining notes are on the crystal's structure and ground state.", "r²SCAN can give a metal moments that are too large, or that the real one lacks, and can choose the wrong order."], "caution": "Some of these results are doubtful; see the notes after them.", "values": {"sites": {"Sc1": {"Vzz_1e21_V_per_m2": 0.54, "asymmetry": 0.48, "isotope": "45Sc", "quadrupole_coupling_size_MHz": 2.89, "highest_NQR_line_MHz": 0.605}, "Sc2": {"Vzz_1e21_V_per_m2": 1.03, "asymmetry": 0.44, "isotope": "45Sc", "quadrupole_coupling_size_MHz": 5.46, "highest_NQR_line_MHz": 1.15}, "Sc3": {"Vzz_1e21_V_per_m2": 3.07, "asymmetry": 0.03, "isotope": "45Sc", "quadrupole_coupling_size_MHz": 16.3, "highest_NQR_line_MHz": 3.5}, "Sc4": {"Vzz_1e21_V_per_m2": 1.88, "asymmetry": 0.58, "isotope": "45Sc", "quadrupole_coupling_size_MHz": 9.99, "highest_NQR_line_MHz": 2.07}, "Ni": {"Vzz_1e21_V_per_m2": 5.37, "asymmetry": 0.31, "isotope": "61Ni", "quadrupole_coupling_size_MHz": 21.1, "highest_NQR_line_MHz": 10.7}, "In": {"Vzz_1e21_V_per_m2": 15.0, "asymmetry": 0.62, "Vzz_axis": "along b (towards a neighbouring In)", "isotope": "115In", "quadrupole_coupling_size_MHz": 281, "highest_NQR_line_MHz": 45.3}}}, "structure": {"cell": {"a": 16.496, "b": 3.337, "c": 8.755, "beta": 99.79}, "sites": [["Sc", "4i", 0.1615, 0, 0.5161], ["Sc", "4i", 0.1763, 0, 0.8935], ["Sc", "4i", 0.3574, 0, 0.8077], ["Sc", "4i", 0.4722, 0, 0.3155], ["Ni", "4i", 0.2619, 0, 0.2772], ["In", "2a", 0, 0, 0]], "relaxed_in": "r²SCAN", "starting_structure": "a calculated one from the Alexandria database"}, "ground_state": {"method": "r²SCAN", "program": "our DFT code", "energy_above_hull_meV_per_atom": 61, "magnetic_order": "antiferromagnetic"}, "notes_on_the_results": {"notes": ["By Löwdin's projections, In's p orbital along the axis of Vzz holds 0.75 electrons, and the two across it 1.08 each on average. These counts move charge from anions to cations, so they compare only between sites with like neighbours, and to about 0.03 electron. In our tests such counts followed large changes of a gradient, but not always those of about 10%.", "At Sc1, Sc2, Sc3, Sc4 and Ni, a coarser mesh of k-points may change the gradient by up to a quarter, or by 0.04 × 10²¹ V/m² where it is small."]}, "run_times": {"this_property": ["Our DFT code, r²SCAN single point with electric field gradients, 2 runs (22 atoms, spin-polarised): 7.7 min (225 k-points) and 14 min (480 k-points) on 16 vCPUs (Intel Xeon).", "Our DFT code, r²SCAN single point (22 atoms, 225 k-points, spin-polarised): 6.2 min on 16 vCPUs (Intel Xeon).", "Together these used 7.6 vCPU-hours."]}}